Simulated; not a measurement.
{"series": "V on C's site in 3C-SiC, at each charge, as a scatterer of heat", "what_changes": "the charge", "about": "These values are gathered from the members' own records, and the series may have further members that aren't given here. A pair of members is compared in the methods that have both. The methods disagree on it if two put it in opposite orders, each by more than any stated margin, and it's otherwise too close to tell if one is within that margin. Signs are counted likewise. A percentage is null where the mean size is within the margin. Agreement between methods doesn't show that they're right.", "quantities": [{"quantity": "the thermal resistivity that 1e20 defects per cm³ add at 300 K, in m K/kW", "methods_and_checks": ["Each value is from VASP's force constants in that method, our T-matrix for one defect, and phono3py's Boltzmann equation, with our own sum over the three lowest branches. HSE06 and PBEsol take part of their force constants from r²SCAN, so the three aren't independent. Scattering by free carriers is left out, and for dopants that give them the measured added resistivity is typically four times r²SCAN's. For other impurities r²SCAN's is typically off by a factor of 1.6, either way. Both missed our pass mark of 1.5. Defects nearly always lower the conductivity, so the tally of signs says little here."], "members": [{"member": "a charge of +3", "note": "In r²SCAN the guest has moved 1.6 Å off the site of the C that it replaces, so it isn't a plain substitution, and is more like an interstitial beside a vacancy.", "r²SCAN": 4.44, "HSE06": 4.48, "PBEsol": 5.25}, {"member": "a charge of +1", "note": "In r²SCAN the guest has moved 1.3 Å off the site of the C that it replaces, so it isn't a plain substitution, and is more like an interstitial beside a vacancy.", "r²SCAN": 4.93, "HSE06": 5.35, "PBEsol": 5.65}], "agreement": {"all methods": {"on_each_member's_sign": {"agree": 2, "disagree": 0}, "on_each_pair's_order": {"agree": 1, "disagree": 0}}, "HSE06 against r²SCAN": {"on_each_member's_sign": {"agree": 2, "disagree": 0}, "on_each_pair's_order": {"agree": 1, "disagree": 0}, "mean_difference": 0.23, "mean_absolute_difference_as_percent_of_the_mean_size": 4.9, "mean_absolute_difference_in_changes_between_members_as_percent_of_their_mean_size": 77.6}, "PBEsol against r²SCAN": {"on_each_member's_sign": {"agree": 2, "disagree": 0}, "on_each_pair's_order": {"agree": 1, "disagree": 0}, "mean_difference": 0.765, "mean_absolute_difference_as_percent_of_the_mean_size": 16.3, "mean_absolute_difference_in_changes_between_members_as_percent_of_their_mean_size": 18.4}}}, {"quantity": "the fall in the conductivity, as a mean over directions, at 300 K with 1e20 defects per cm³, in per cent", "methods_and_checks": ["Each value is from VASP's force constants in that method, our T-matrix for one defect, and phono3py's Boltzmann equation, with our own sum over the three lowest branches. HSE06 and PBEsol take part of their force constants from r²SCAN, so the three aren't independent. Scattering by free carriers is left out, and for dopants that give them the measured added resistivity is typically four times r²SCAN's. For other impurities r²SCAN's is typically off by a factor of 1.6, either way. Both missed our pass mark of 1.5. Defects nearly always lower the conductivity, so the tally of signs says little here."], "members": [{"member": "a charge of +3", "note": "In r²SCAN the guest has moved 1.6 Å off the site of the C that it replaces, so it isn't a plain substitution, and is more like an interstitial beside a vacancy.", "r²SCAN": 67.9, "HSE06": 69.8, "PBEsol": 70.8}, {"member": "a charge of +1", "note": "In r²SCAN the guest has moved 1.3 Å off the site of the C that it replaces, so it isn't a plain substitution, and is more like an interstitial beside a vacancy.", "r²SCAN": 70.2, "HSE06": 73.4, "PBEsol": 72.3}], "agreement": {"margin": 1.0, "all methods": {"on_each_member's_sign": {"agree": 2, "disagree": 0}, "on_each_pair's_order": {"agree": 1, "disagree": 0}}, "HSE06 against r²SCAN": {"on_each_member's_sign": {"agree": 2, "disagree": 0}, "on_each_pair's_order": {"agree": 1, "disagree": 0}, "mean_difference": 2.55, "mean_absolute_difference_as_percent_of_the_mean_size": 3.7, "mean_absolute_difference_in_changes_between_members_as_percent_of_their_mean_size": 56.5}, "PBEsol against r²SCAN": {"on_each_member's_sign": {"agree": 2, "disagree": 0}, "on_each_pair's_order": {"agree": 1, "disagree": 0}, "mean_difference": 2.5, "mean_absolute_difference_as_percent_of_the_mean_size": 3.6, "mean_absolute_difference_in_changes_between_members_as_percent_of_their_mean_size": 34.8}}}, {"quantity": "the guest's mean stiffness against being moved alone, as a change in per cent from that of the atom that it replaces", "methods_and_checks": ["Each value is from VASP's force constants in that method, our T-matrix for one defect, and phono3py's Boltzmann equation, with our own sum over the three lowest branches. HSE06 and PBEsol take part of their force constants from r²SCAN, so the three aren't independent. Scattering by free carriers is left out, and for dopants that give them the measured added resistivity is typically four times r²SCAN's. For other impurities r²SCAN's is typically off by a factor of 1.6, either way. Both missed our pass mark of 1.5."], "members": [{"member": "a charge of +3", "note": "In r²SCAN the guest has moved 1.6 Å off the site of the C that it replaces, so it isn't a plain substitution, and is more like an interstitial beside a vacancy.", "r²SCAN": 16.0, "HSE06": 15.0, "PBEsol": 20.0}, {"member": "a charge of +1", "note": "In r²SCAN the guest has moved 1.3 Å off the site of the C that it replaces, so it isn't a plain substitution, and is more like an interstitial beside a vacancy.", "r²SCAN": -5.0, "HSE06": -7.0, "PBEsol": -1.0}], "agreement": {"margin": 2.0, "all methods": {"on_each_member's_sign": {"agree": 1, "disagree": 0, "too_close_to_tell": 1}, "on_each_pair's_order": {"agree": 1, "disagree": 0}}, "HSE06 against r²SCAN": {"on_each_member's_sign": {"agree": 2, "disagree": 0}, "on_each_pair's_order": {"agree": 1, "disagree": 0}, "mean_difference": -1.5, "mean_absolute_difference_as_percent_of_the_mean_size": 14.3, "mean_absolute_difference_in_changes_between_members_as_percent_of_their_mean_size": 4.8}, "PBEsol against r²SCAN": {"on_each_member's_sign": {"agree": 1, "disagree": 0, "too_close_to_tell": 1}, "on_each_pair's_order": {"agree": 1, "disagree": 0}, "mean_difference": 4.0, "mean_absolute_difference_as_percent_of_the_mean_size": 38.1, "mean_absolute_difference_in_changes_between_members_as_percent_of_their_mean_size": 0.0}}}]}